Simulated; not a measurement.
{"material": "amorphous Si₀.₈Be₀.₂O₁.₈ on GaN", "family": "amorphous insulators on GaN and silicon carbide", "design": {"channel": "GaN", "host": "Si", "guest": "Be", "share": 0.2, "nitrogen": 0}, "what": "one periodic stack of amorphous Si₀.₈Be₀.₂O₁.₈ and GaN(0001), with two interfaces", "formula": "Be9Ga120H18N120O90Si36", "method": "Quenched from the melt with the learned potential PET-MAD, and partly relaxed in r²SCAN with the channel's inner planes held. The barriers use this stack's line-up, HSE06 edges for the channel, and dielectric-dependent PBE0 edges for the vibrating glass. The channel is two mirrored halves, whose backs are capped with hydrogen and face each other across a gap.", "check_against_measurements": {"summary": "Barriers for holes were compared with 18 photoemission values from three groups, mostly of simple oxides on GaN. A change of insulator within one group's values was 0.63 eV off, against 1.03 eV for predicting no change, but among the metal oxides alone it was hardly better than predicting no change. Barriers for electrons failed the same check (1.6 eV off, no better than no change), and oxynitrides, the interface's own dipole and the other properties are unchecked.", "properties": {"barrier for holes": {"bar": "missed, with an error in a change of 0.63 eV, where 0.5 was allowed and predicting no change gives 1.03", "least_change_taken_as_resolved": "0.65 eV"}}, "failed": {"barrier for electrons": "an error in a change of 1.63 eV, against a bar of 0.50 and 1.60 for predicting no change"}}, "known_limit": "Against 12 measured cases on GaN and SiC, ten of this method's conduction edges were within about 0.8 eV, as often high as low. MgO's was about 3 eV too low, and that of an oxide of Al and Ti 1.5 eV too high. So a change in the barrier for electrons between insulators was no better than predicting none.", "caveats": ["By our own rule, a cell is partly crystallised if its cations' strongest Bragg peak is over half a perfect crystal's. Glassy ones have 0.15 to 0.4 of it, and some lie between.", "The hybrid's gaps of these glasses can miss those of real films by about 2 eV either way. Silica's is 9.9 eV against a measured 8.9 (Afanas'ev and Stesmans, 2000), and MgO's barriers on GaN are 2.3 eV for holes and 0.1 for electrons, against a measured 1.2 and 2.8 (Supardan and colleagues, 2019)."], "against_photoemission": "This very pair wasn't compared. In the check's SiO₂ on GaN, the barrier for holes is within 0.1 eV of the median of 2 series of measurements (whose values span 1.2 eV). This design may miss by another amount.", "quench_ps": 13.8, "partly_crystallised": false, "strongest_bragg_peak_of_the_cations": 0.195, "barriers_ev": {"electrons": 3.684, "holes": 2.459}, "r2scan_gap_at_one_k_point_ev": 1.877, "largest_force_left_ev_angstrom": 0.124, "structure_from_learned_potential": {"lattice_angstrom": [[9.567, 5.524, 0.0], [-9.567, 5.524, 0.0], [0.0, 0.0, 47.564]], "sites_fractional": [["Ga", 0.0027, 0.5061, 0.5906], ["Ga", 0.1763, 0.8321, 0.5868], ["Ga", 0.003, 0.9992, 0.5904], ["Ga", 0.1707, 0.333, 0.5881], ["Ga", 0.3282, 0.659, 0.5894], ["Ga", 0.3328, 0.1592, 0.5898], ["Ga", 0.4999, 0.4987, 0.5869], ["Ga", 0.6613, 0.8252, 0.5909], ["Ga", 0.4978, 0.9905, 0.5926], ["Ga", 0.6667, 0.3308, 0.5834], ["Ga", 0.8338, 0.673, 0.5896], ["Ga", 0.842, 0.166, 0.5906], ["N", 0.166, 0.6599, 0.574], ["N", 0.3423, 0.9995, 0.5751], ["N", 0.1679, 0.1639, 0.5761], ["N", 0.3333, 0.4955, 0.574], ["N", 0.4969, 0.8268, 0.5767], ["N", 0.4992, 0.329, 0.5761], ["N", 0.6658, 0.665, 0.575], ["N", 0.8311, 0.9941, 0.5776], ["N", 0.6703, 0.1635, 0.5786], ["N", 0.8314, 0.5018, 0.5769], ["N", 0.0064, 0.8343, 0.5764], ["N", 0.0022, 0.3369, 0.5772], ["Ga", 0.167, 0.6654, 0.5343], ["Ga", 0.3351, 0.9999, 0.5349], ["Ga", 0.1667, 0.1661, 0.5352], ["Ga", 0.3329, 0.5, 0.5342], ["Ga", 0.4991, 0.832, 0.5359], ["Ga", 0.4982, 0.3326, 0.5344], ["Ga", 0.6666, 0.6672, 0.5347], ["Ga", 0.8327, 0.9983, 0.5359], ["Ga", 0.6666, 0.1637, 0.5354], ["Ga", 0.835, 0.5022, 0.5349], ["Ga", 0.0012, 0.834, 0.5353], ["Ga", 0.0007, 0.3347, 0.5357], ["N", 0.0, 0.5, 0.5218], ["N", 0.1667, 0.8333, 0.5218], ["N", 0.0, 0.0, 0.5218], ["N", 0.1667, 0.3333, 0.5218], ["N", 0.3333, 0.6667, 0.5218], ["N", 0.3333, 0.1667, 0.5218], ["N", 0.5, 0.5, 0.5218], ["N", 0.6667, 0.8333, 0.5218], ["N", 0.5, 0.0, 0.5218], ["N", 0.6667, 0.3333, 0.5218], ["N", 0.8333, 0.6667, 0.5218], ["N", 0.8333, 0.1667, 0.5218], ["Ga", 0.0, 0.5, 0.4807], ["Ga", 0.1667, 0.8333, 0.4807], ["Ga", 0.0, 0.0, 0.4807], ["Ga", 0.1667, 0.3333, 0.4807], ["Ga", 0.3333, 0.6667, 0.4807], ["Ga", 0.3333, 0.1667, 0.4807], ["Ga", 0.5, 0.5, 0.4807], ["Ga", 0.6667, 0.8333, 0.4807], ["Ga", 0.5, 0.0, 0.4807], ["Ga", 0.6667, 0.3333, 0.4807], ["Ga", 0.8333, 0.6667, 0.4807], ["Ga", 0.8333, 0.1667, 0.4807], ["N", 0.1667, 0.6667, 0.4672], ["N", 0.3333, 1.0, 0.4672], ["N", 0.1667, 0.1667, 0.4672], ["N", 0.3333, 0.5, 0.4672], ["N", 0.5, 0.8333, 0.4672], ["N", 0.5, 0.3333, 0.4672], ["N", 0.6667, 0.6667, 0.4672], ["N", 0.8333, 1.0, 0.4672], ["N", 0.6667, 0.1667, 0.4672], ["N", 0.8333, 0.5, 0.4672], ["N", 0.0, 0.8333, 0.4672], ["N", 1.0, 0.3333, 0.4672], ["Ga", 0.1667, 0.6667, 0.4261], ["Ga", 0.3333, 1.0, 0.4261], ["Ga", 0.1667, 0.1667, 0.4261], ["Ga", 0.3333, 0.5, 0.4261], ["Ga", 0.5, 0.8333, 0.4261], ["Ga", 0.5, 0.3333, 0.4261], ["Ga", 0.6667, 0.6667, 0.4261], ["Ga", 0.8333, 1.0, 0.4261], ["Ga", 0.6667, 0.1667, 0.4261], ["Ga", 0.8333, 0.5, 0.4261], ["Ga", 0.0, 0.8333, 0.4261], ["Ga", 1.0, 0.3333, 0.4261], ["N", 0.0, 0.5, 0.4126], ["N", 0.1667, 0.8333, 0.4126], ["N", 0.0, 0.0, 0.4126], ["N", 0.1667, 0.3333, 0.4126], ["N", 0.3333, 0.6667, 0.4126], ["N", 0.3333, 0.1667, 0.4126], ["N", 0.5, 0.5, 0.4126], ["N", 0.6667, 0.8333, 0.4126], ["N", 0.5, 0.0, 0.4126], ["N", 0.6667, 0.3333, 0.4126], ["N", 0.8333, 0.6667, 0.4126], ["N", 0.8333, 0.1667, 0.4126], ["Ga", 0.0, 0.5, 0.3715], ["Ga", 0.1667, 0.8333, 0.3715], ["Ga", 0.0, 0.0, 0.3715], ["Ga", 0.1667, 0.3333, 0.3715], ["Ga", 0.3333, 0.6667, 0.3715], ["Ga", 0.3333, 0.1667, 0.3715], ["Ga", 0.5, 0.5, 0.3715], ["Ga", 0.6667, 0.8333, 0.3715], ["Ga", 0.5, 0.0, 0.3715], ["Ga", 0.6667, 0.3333, 0.3715], ["Ga", 0.8333, 0.6667, 0.3715], ["Ga", 0.8333, 0.1667, 0.3715], ["N", 0.1667, 0.6667, 0.358], ["N", 0.3333, 1.0, 0.358], ["N", 0.1667, 0.1667, 0.358], ["N", 0.3333, 0.5, 0.358], ["N", 0.5, 0.8333, 0.358], ["N", 0.5, 0.3333, 0.358], ["N", 0.6667, 0.6667, 0.358], ["N", 0.8333, 1.0, 0.358], ["N", 0.6667, 0.1667, 0.358], ["N", 0.8333, 0.5, 0.358], ["N", 0.0, 0.8333, 0.358], ["N", 1.0, 0.3333, 0.358], ["H", 0.3333, 1.0, 0.3366], ["H", 0.1667, 0.1667, 0.3366], ["H", 0.3333, 0.5, 0.3366], ["H", 0.5, 0.8333, 0.3366], ["H", 0.6667, 0.6667, 0.3366], ["H", 0.6667, 0.1667, 0.3366], ["H", 0.8333, 0.5, 0.3366], ["H", 0.0, 0.8333, 0.3366], ["H", 1.0, 0.3333, 0.3366], ["Ga", 0.9984, 0.4988, 0.9986], ["Ga", 0.1793, 0.8445, 0.0014], ["Ga", 0.0047, 0.9912, 0.9968], ["Ga", 0.1686, 0.3359, 0.9988], ["Ga", 0.3301, 0.6702, 0.0012], ["Ga", 0.3477, 0.175, 0.0005], ["Ga", 0.5087, 0.5217, 0.0013], ["Ga", 0.661, 0.8221, 0.0012], ["Ga", 0.5021, 0.0028, 0.0011], ["Ga", 0.645, 0.3317, 0.997], ["Ga", 0.824, 0.6494, 0.0015], ["Ga", 0.8253, 0.155, 0.9974], ["N", 0.1632, 0.6688, 0.0136], ["N", 0.3426, 0.0069, 0.0165], ["N", 0.1689, 0.1638, 0.0103], ["N", 0.3317, 0.503, 0.0138], ["N", 0.5032, 0.8377, 0.0142], ["N", 0.4992, 0.3511, 0.0152], ["N", 0.6768, 0.6721, 0.017], ["N", 0.8369, 0.9928, 0.0113], ["N", 0.6682, 0.1724, 0.0117], ["N", 0.8283, 0.4867, 0.0135], ["N", 0.9984, 0.8243, 0.0116], ["N", 0.9952, 0.3264, 0.0111], ["Ga", 0.1658, 0.6667, 0.0545], ["Ga", 0.3349, 0.0009, 0.056], ["Ga", 0.1672, 0.1663, 0.0533], ["Ga", 0.3334, 0.5, 0.0546], ["Ga", 0.5006, 0.8343, 0.0549], ["Ga", 0.5012, 0.336, 0.0551], ["Ga", 0.6676, 0.6669, 0.0564], ["Ga", 0.8343, 0.999, 0.0535], ["Ga", 0.6676, 0.1687, 0.0535], ["Ga", 0.8325, 0.4973, 0.0542], ["Ga", 0.9992, 0.8319, 0.0538], ["Ga", 0.9988, 0.3322, 0.0532], ["N", 0.0, 0.5, 0.0681], ["N", 0.1667, 0.8333, 0.0681], ["N", 0.0, 0.0, 0.0681], ["N", 0.1667, 0.3333, 0.0681], ["N", 0.3333, 0.6667, 0.0681], ["N", 0.3333, 0.1667, 0.0681], ["N", 0.5, 0.5, 0.0681], ["N", 0.6667, 0.8333, 0.0681], ["N", 0.5, 0.0, 0.0681], ["N", 0.6667, 0.3333, 0.0681], ["N", 0.8333, 0.6667, 0.0681], ["N", 0.8333, 0.1667, 0.0681], ["Ga", 0.0, 0.5, 0.1092], ["Ga", 0.1667, 0.8333, 0.1092], ["Ga", 0.0, 0.0, 0.1092], ["Ga", 0.1667, 0.3333, 0.1092], ["Ga", 0.3333, 0.6667, 0.1092], ["Ga", 0.3333, 0.1667, 0.1092], ["Ga", 0.5, 0.5, 0.1092], ["Ga", 0.6667, 0.8333, 0.1092], ["Ga", 0.5, 0.0, 0.1092], ["Ga", 0.6667, 0.3333, 0.1092], ["Ga", 0.8333, 0.6667, 0.1092], ["Ga", 0.8333, 0.1667, 0.1092], ["N", 0.1667, 0.6667, 0.1227], ["N", 0.3333, 1.0, 0.1227], ["N", 0.1667, 0.1667, 0.1227], ["N", 0.3333, 0.5, 0.1227], ["N", 0.5, 0.8333, 0.1227], ["N", 0.5, 0.3333, 0.1227], ["N", 0.6667, 0.6667, 0.1227], ["N", 0.8333, 1.0, 0.1227], ["N", 0.6667, 0.1667, 0.1227], ["N", 0.8333, 0.5, 0.1227], ["N", 0.0, 0.8333, 0.1227], ["N", 1.0, 0.3333, 0.1227], ["Ga", 0.1667, 0.6667, 0.1638], ["Ga", 0.3333, 1.0, 0.1638], ["Ga", 0.1667, 0.1667, 0.1638], ["Ga", 0.3333, 0.5, 0.1638], ["Ga", 0.5, 0.8333, 0.1638], ["Ga", 0.5, 0.3333, 0.1638], ["Ga", 0.6667, 0.6667, 0.1638], ["Ga", 0.8333, 1.0, 0.1638], ["Ga", 0.6667, 0.1667, 0.1638], ["Ga", 0.8333, 0.5, 0.1638], ["Ga", 0.0, 0.8333, 0.1638], ["Ga", 1.0, 0.3333, 0.1638], ["N", 0.0, 0.5, 0.1773], ["N", 0.1667, 0.8333, 0.1773], ["N", 0.0, 0.0, 0.1773], ["N", 0.1667, 0.3333, 0.1773], ["N", 0.3333, 0.6667, 0.1773], ["N", 0.3333, 0.1667, 0.1773], ["N", 0.5, 0.5, 0.1773], ["N", 0.6667, 0.8333, 0.1773], ["N", 0.5, 0.0, 0.1773], ["N", 0.6667, 0.3333, 0.1773], ["N", 0.8333, 0.6667, 0.1773], ["N", 0.8333, 0.1667, 0.1773], ["Ga", 0.0, 0.5, 0.2184], ["Ga", 0.1667, 0.8333, 0.2184], ["Ga", 0.0, 0.0, 0.2184], ["Ga", 0.1667, 0.3333, 0.2184], ["Ga", 0.3333, 0.6667, 0.2184], ["Ga", 0.3333, 0.1667, 0.2184], ["Ga", 0.5, 0.5, 0.2184], ["Ga", 0.6667, 0.8333, 0.2184], ["Ga", 0.5, 0.0, 0.2184], ["Ga", 0.6667, 0.3333, 0.2184], ["Ga", 0.8333, 0.6667, 0.2184], ["Ga", 0.8333, 0.1667, 0.2184], ["N", 0.1667, 0.6667, 0.2319], ["N", 0.3333, 1.0, 0.2319], ["N", 0.1667, 0.1667, 0.2319], ["N", 0.3333, 0.5, 0.2319], ["N", 0.5, 0.8333, 0.2319], ["N", 0.5, 0.3333, 0.2319], ["N", 0.6667, 0.6667, 0.2319], ["N", 0.8333, 1.0, 0.2319], ["N", 0.6667, 0.1667, 0.2319], ["N", 0.8333, 0.5, 0.2319], ["N", 0.0, 0.8333, 0.2319], ["N", 1.0, 0.3333, 0.2319], ["H", 0.3333, 1.0, 0.2533], ["H", 0.1667, 0.1667, 0.2533], ["H", 0.3333, 0.5, 0.2533], ["H", 0.5, 0.8333, 0.2533], ["H", 0.6667, 0.6667, 0.2533], ["H", 0.6667, 0.1667, 0.2533], ["H", 0.8333, 0.5, 0.2533], ["H", 0.0, 0.8333, 0.2533], ["H", 1.0, 0.3333, 0.2533], ["O", 0.9352, 0.9581, 0.8627], ["O", 0.3168, 0.2981, 0.9294], ["O", 0.9579, 0.057, 0.76], ["O", 0.4206, 0.9303, 0.8477], ["O", 0.6521, 0.2195, 0.7107], ["O", 0.0225, 0.0184, 0.6297], ["O", 0.1525, 0.3674, 0.9059], ["Be", 0.0666, 0.176, 0.6398], ["Si", 0.6904, 0.5738, 0.8346], ["O", 0.741, 0.0554, 0.7334], ["Si", 0.6101, 0.4005, 0.8918], ["O", 0.8447, 0.2084, 0.7764], ["Be", 0.3995, 0.0692, 0.955], ["O", 0.1897, 0.7739, 0.7639], ["O", 0.5256, 0.4482, 0.7056], ["O", 0.0099, 0.1909, 0.6737], ["Be", 0.4345, 0.1552, 0.7669], ["O", 0.5685, 0.5479, 0.7592], ["O", 0.48, 0.2936, 0.7783], ["Si", 0.2531, 0.8727, 0.842], ["Si", 0.4846, 0.4348, 0.7842], ["Be", 0.9556, 0.8602, 0.6395], ["Si", 0.3393, 0.4825, 0.6379], ["Si", 0.1774, 0.6508, 0.7448], ["O", 0.9142, 0.1804, 0.6271], ["O", 0.7488, 0.8079, 0.7654], ["O", 0.098, 0.4471, 0.8581], ["Si", 0.0912, 0.3143, 0.7006], ["O", 0.2726, 0.5869, 0.8168], ["O", 0.0429, 0.5942, 0.724], ["O", 0.7245, 0.4425, 0.6769], ["O", 0.3501, 0.2535, 0.6707], ["O", 0.2192, 0.8046, 0.6222], ["O", 0.4821, 0.8044, 0.6761], ["Si", 0.8666, 0.4967, 0.7989], ["Si", 0.1448, 0.9251, 0.939], ["Be", 0.9109, 0.8791, 0.9329], ["Si", 0.9003, 0.9154, 0.7787], ["Si", 0.7, 0.19, 0.789], ["O", 0.6582, 0.4832, 0.8627], ["O", 0.5641, 0.8418, 0.9328], ["O", 0.1231, 0.7704, 0.9334], ["O", 0.2348, 0.3194, 0.71], ["Be", 0.1282, 0.5908, 0.6958], ["O", 0.8711, 0.9471, 0.8105], ["Si", 0.4566, 0.7933, 0.71], ["Si", 0.6148, 0.0885, 0.7307], ["O", 0.1836, 0.1433, 0.8845], ["Si", 0.8892, 0.1471, 0.7499], ["O", 0.7705, 0.7584, 0.9369], ["O", 0.6071, 0.4971, 0.917], ["O", 0.4877, 0.504, 0.6251], ["O", 0.1614, 0.705, 0.6733], ["Si", 0.256, 0.4041, 0.9322], ["Si", 0.3178, 0.5625, 0.7863], ["Be", 0.1693, 0.856, 0.6756], ["O", 0.2915, 0.039, 0.7613], ["O", 0.8673, 0.5947, 0.9245], ["O", 0.9995, 0.5219, 0.9609], ["O", 0.8966, 0.2662, 0.8897], ["Si", 0.3142, 0.1945, 0.9058], ["O", 0.0233, 0.9555, 0.9566], ["O", 0.1702, 0.7072, 0.8474], ["O", 0.2912, 0.6907, 0.7181], ["Si", 0.1343, 0.5601, 0.8337], ["O", 0.2332, 0.9126, 0.8104], ["Si", 0.5883, 0.7019, 0.7568], ["O", 0.8124, 0.2715, 0.6667], ["O", 0.2423, 0.9569, 0.9681], ["O", 0.1705, 0.9278, 0.862], ["Si", 0.5867, 0.8916, 0.6506], ["O", 0.8219, 0.7411, 0.6241], ["Si", 0.6899, 0.5508, 0.6946], ["O", 0.5011, 0.0069, 0.9603], ["O", 0.3313, 0.4238, 0.7855], ["Si", 0.183, 0.9045, 0.7781], ["Si", 0.6811, 0.2826, 0.679], ["Si", 0.0132, 0.6033, 0.9324], ["O", 0.735, 0.0031, 0.6658], ["O", 0.295, 0.055, 0.9235], ["O", 0.291, 0.9955, 0.677], ["O", 0.5465, 0.6719, 0.9727], ["O", 0.7647, 0.0669, 0.9619], ["O", 0.4683, 0.7002, 0.7777], ["Si", 0.8012, 0.894, 0.8413], ["Si", 0.8572, 0.1595, 0.6594], ["O", 0.3856, 0.5626, 0.9275], ["Si", 0.5899, 0.0133, 0.8424], ["O", 0.9894, 0.2616, 0.7275], ["O", 0.0519, 0.5375, 0.9058], ["O", 0.4836, 0.9449, 0.7207], ["O", 0.5846, 0.1397, 0.7617], ["Si", 0.3759, 0.3804, 0.6909], ["O", 0.0362, 0.8031, 0.6551], ["O", 0.5453, 0.1882, 0.6602], ["O", 0.4727, 0.2141, 0.9701], ["O", 0.6827, 0.9373, 0.848], ["O", 0.1043, 0.4496, 0.687], ["O", 0.987, 0.5543, 0.627], ["O", 0.8028, 0.6115, 0.719], ["O", 0.6246, 0.7919, 0.6305], ["O", 0.7081, 0.5374, 0.9699], ["Si", 0.0488, 0.4067, 0.8903], ["O", 0.828, 0.5925, 0.8188], ["O", 0.553, 0.7417, 0.7258], ["O", 0.5576, 0.5019, 0.8142], ["O", 0.6163, 0.0598, 0.8096], ["O", 0.0067, 0.5061, 0.8118], ["O", 0.3412, 0.1196, 0.6258], ["O", 0.4558, 0.2645, 0.888], ["O", 0.8832, 0.5379, 0.7669], ["Be", 0.897, 0.5793, 0.7365], ["O", 0.3017, 0.5958, 0.6257], ["Si", 0.7349, 0.5986, 0.9377], ["Si", 0.3778, 0.1326, 0.6586], ["Be", 0.6814, 0.6895, 0.6426], ["Si", 0.0939, 0.6974, 0.6424], ["O", 0.737, 0.3352, 0.8029], ["O", 0.6537, 0.089, 0.9137], ["Si", 0.0756, 0.9803, 0.8779], ["Si", 0.6268, 0.0036, 0.9425], ["O", 0.689, 0.6608, 0.6728], ["O", 0.3309, 0.7061, 0.9639], ["O", 0.7205, 0.7273, 0.8433], ["O", 0.0282, 0.9089, 0.9094], ["O", 0.1774, 0.3731, 0.9616], ["O", 0.3633, 0.4941, 0.6711], ["O", 0.0205, 0.8723, 0.7771], ["O", 0.5434, 0.9745, 0.6288], ["Si", 0.4542, 0.6963, 0.9482], ["O", 0.1993, 0.5415, 0.7633], ["Si", 0.7324, 0.2124, 0.8912], ["O", 0.6583, 0.153, 0.8612], ["O", 0.7142, 0.343, 0.8994], ["O", 0.2019, 0.3234, 0.6277]]}, "structure_after_r2scan": {"lattice_angstrom": [[9.567, 5.524, 0.0], [-9.567, 5.524, 0.0], [0.0, 0.0, 47.564]], "sites_fractional": [["Ga", 0.002, 0.5087, 0.5912], ["Ga", 0.1754, 0.834, 0.5872], ["Ga", 0.0019, 0.0022, 0.5907], ["Ga", 0.1686, 0.3337, 0.5883], ["Ga", 0.3271, 0.6599, 0.5893], ["Ga", 0.3321, 0.1607, 0.5904], ["Ga", 0.4965, 0.4981, 0.5876], ["Ga", 0.6603, 0.8269, 0.5915], ["Ga", 0.4977, 0.9914, 0.5924], ["Ga", 0.6662, 0.3326, 0.5839], ["Ga", 0.8324, 0.6749, 0.5903], ["Ga", 0.8394, 0.1677, 0.5908], ["N", 0.1653, 0.6622, 0.5742], ["N", 0.3418, 0.0016, 0.5755], ["N", 0.1672, 0.1656, 0.5762], ["N", 0.3309, 0.496, 0.5741], ["N", 0.4966, 0.8276, 0.5767], ["N", 0.4981, 0.3296, 0.5763], ["N", 0.6635, 0.6654, 0.5757], ["N", 0.83, 0.9962, 0.5778], ["N", 0.669, 0.1648, 0.5784], ["N", 0.8311, 0.5039, 0.5772], ["N", 0.0051, 0.8364, 0.5769], ["N", 0.0005, 0.3382, 0.5774], ["Ga", 0.1669, 0.6657, 0.5345], ["Ga", 0.3352, 0.0003, 0.5352], ["Ga", 0.1667, 0.1663, 0.5354], ["Ga", 0.3326, 0.5, 0.5343], ["Ga", 0.4992, 0.8321, 0.5359], ["Ga", 0.498, 0.3326, 0.5347], ["Ga", 0.6663, 0.6672, 0.5352], ["Ga", 0.8325, 0.9985, 0.5361], ["Ga", 0.6665, 0.164, 0.5355], ["Ga", 0.835, 0.5025, 0.5351], ["Ga", 0.0011, 0.8344, 0.5356], ["Ga", 0.0006, 0.335, 0.5358], ["N", 0.0, 0.5, 0.5218], ["N", 0.1667, 0.8333, 0.5218], ["N", 0.0, 0.0, 0.5218], ["N", 0.1667, 0.3333, 0.5218], ["N", 0.3333, 0.6667, 0.5218], ["N", 0.3333, 0.1667, 0.5218], ["N", 0.5, 0.5, 0.5218], ["N", 0.6667, 0.8333, 0.5218], ["N", 0.5, 0.0, 0.5218], ["N", 0.6667, 0.3333, 0.5218], ["N", 0.8333, 0.6667, 0.5218], ["N", 0.8333, 0.1667, 0.5218], ["Ga", 0.0, 0.5, 0.4807], ["Ga", 0.1667, 0.8333, 0.4807], ["Ga", 0.0, 0.0, 0.4807], ["Ga", 0.1667, 0.3333, 0.4807], ["Ga", 0.3333, 0.6667, 0.4807], ["Ga", 0.3333, 0.1667, 0.4807], ["Ga", 0.5, 0.5, 0.4807], ["Ga", 0.6667, 0.8333, 0.4807], ["Ga", 0.5, 0.0, 0.4807], ["Ga", 0.6667, 0.3333, 0.4807], ["Ga", 0.8333, 0.6667, 0.4807], ["Ga", 0.8333, 0.1667, 0.4807], ["N", 0.1667, 0.6667, 0.4672], ["N", 0.3333, 1.0, 0.4672], ["N", 0.1667, 0.1667, 0.4672], ["N", 0.3333, 0.5, 0.4672], ["N", 0.5, 0.8333, 0.4672], ["N", 0.5, 0.3333, 0.4672], ["N", 0.6667, 0.6667, 0.4672], ["N", 0.8333, 1.0, 0.4672], ["N", 0.6667, 0.1667, 0.4672], ["N", 0.8333, 0.5, 0.4672], ["N", 0.0, 0.8333, 0.4672], ["N", 1.0, 0.3333, 0.4672], ["Ga", 0.1667, 0.6667, 0.4261], ["Ga", 0.3333, 1.0, 0.4261], ["Ga", 0.1667, 0.1667, 0.4261], ["Ga", 0.3333, 0.5, 0.4261], ["Ga", 0.5, 0.8333, 0.4261], ["Ga", 0.5, 0.3333, 0.4261], ["Ga", 0.6667, 0.6667, 0.4261], ["Ga", 0.8333, 1.0, 0.4261], ["Ga", 0.6667, 0.1667, 0.4261], ["Ga", 0.8333, 0.5, 0.4261], ["Ga", 0.0, 0.8333, 0.4261], ["Ga", 1.0, 0.3333, 0.4261], ["N", 0.0, 0.5, 0.4126], ["N", 0.1667, 0.8333, 0.4126], ["N", 0.0, 0.0, 0.4126], ["N", 0.1667, 0.3333, 0.4126], ["N", 0.3333, 0.6667, 0.4126], ["N", 0.3333, 0.1667, 0.4126], ["N", 0.5, 0.5, 0.4126], ["N", 0.6667, 0.8333, 0.4126], ["N", 0.5, 0.0, 0.4126], ["N", 0.6667, 0.3333, 0.4126], ["N", 0.8333, 0.6667, 0.4126], ["N", 0.8333, 0.1667, 0.4126], ["Ga", 0.0, 0.5, 0.3715], ["Ga", 0.1667, 0.8333, 0.3715], ["Ga", 0.0, 0.0, 0.3715], ["Ga", 0.1667, 0.3333, 0.3715], ["Ga", 0.3333, 0.6667, 0.3715], ["Ga", 0.3333, 0.1667, 0.3715], ["Ga", 0.5, 0.5, 0.3715], ["Ga", 0.6667, 0.8333, 0.3715], ["Ga", 0.5, 0.0, 0.3715], ["Ga", 0.6667, 0.3333, 0.3715], ["Ga", 0.8333, 0.6667, 0.3715], ["Ga", 0.8333, 0.1667, 0.3715], ["N", 0.1667, 0.6667, 0.358], ["N", 0.3333, 1.0, 0.358], ["N", 0.1667, 0.1667, 0.358], ["N", 0.3333, 0.5, 0.358], ["N", 0.5, 0.8333, 0.358], ["N", 0.5, 0.3333, 0.358], ["N", 0.6667, 0.6667, 0.358], ["N", 0.8333, 1.0, 0.358], ["N", 0.6667, 0.1667, 0.358], ["N", 0.8333, 0.5, 0.358], ["N", 0.0, 0.8333, 0.358], ["N", 1.0, 0.3333, 0.358], ["H", 0.3333, 1.0, 0.3366], ["H", 0.1667, 0.1667, 0.3366], ["H", 0.3333, 0.5, 0.3366], ["H", 0.5, 0.8333, 0.3366], ["H", 0.6667, 0.6667, 0.3366], ["H", 0.6667, 0.1667, 0.3366], ["H", 0.8333, 0.5, 0.3366], ["H", 0.0, 0.8333, 0.3366], ["H", 1.0, 0.3333, 0.3366], ["Ga", 0.9949, 0.4998, 0.9987], ["Ga", 0.1772, 0.8465, 0.0013], ["Ga", 0.0023, 0.9937, 0.9974], ["Ga", 0.1667, 0.3377, 0.9991], ["Ga", 0.3281, 0.6705, 0.0013], ["Ga", 0.3453, 0.1749, 0.0005], ["Ga", 0.5079, 0.5228, 0.0013], ["Ga", 0.6589, 0.8235, 0.0011], ["Ga", 0.4997, 0.0023, 0.0015], ["Ga", 0.6423, 0.3291, 0.9978], ["Ga", 0.8217, 0.6512, 0.0011], ["Ga", 0.8227, 0.1555, 0.9979], ["N", 0.1609, 0.6698, 0.0134], ["N", 0.3415, 0.0076, 0.0168], ["N", 0.1677, 0.1659, 0.0105], ["N", 0.3307, 0.504, 0.0139], ["N", 0.501, 0.8378, 0.0144], ["N", 0.4976, 0.3519, 0.0154], ["N", 0.6746, 0.6736, 0.017], ["N", 0.835, 0.9942, 0.0116], ["N", 0.6656, 0.1716, 0.0123], ["N", 0.8244, 0.4875, 0.0134], ["N", 0.9967, 0.8259, 0.0117], ["N", 0.993, 0.3279, 0.0112], ["Ga", 0.1654, 0.6669, 0.0544], ["Ga", 0.3348, 0.0009, 0.0561], ["Ga", 0.1671, 0.1666, 0.0533], ["Ga", 0.3333, 0.5001, 0.0546], ["Ga", 0.5004, 0.8343, 0.055], ["Ga", 0.5006, 0.3361, 0.0552], ["Ga", 0.6675, 0.6672, 0.0563], ["Ga", 0.8339, 0.999, 0.0536], ["Ga", 0.667, 0.1684, 0.0538], ["Ga", 0.8317, 0.4974, 0.0541], ["Ga", 0.9988, 0.8319, 0.0537], ["Ga", 0.9984, 0.3324, 0.0532], ["N", 0.0, 0.5, 0.0681], ["N", 0.1667, 0.8333, 0.0681], ["N", 0.0, 0.0, 0.0681], ["N", 0.1667, 0.3333, 0.0681], ["N", 0.3333, 0.6667, 0.0681], ["N", 0.3333, 0.1667, 0.0681], ["N", 0.5, 0.5, 0.0681], ["N", 0.6667, 0.8333, 0.0681], ["N", 0.5, 0.0, 0.0681], ["N", 0.6667, 0.3333, 0.0681], ["N", 0.8333, 0.6667, 0.0681], ["N", 0.8333, 0.1667, 0.0681], ["Ga", 0.0, 0.5, 0.1092], ["Ga", 0.1667, 0.8333, 0.1092], ["Ga", 0.0, 0.0, 0.1092], ["Ga", 0.1667, 0.3333, 0.1092], ["Ga", 0.3333, 0.6667, 0.1092], ["Ga", 0.3333, 0.1667, 0.1092], ["Ga", 0.5, 0.5, 0.1092], ["Ga", 0.6667, 0.8333, 0.1092], ["Ga", 0.5, 0.0, 0.1092], ["Ga", 0.6667, 0.3333, 0.1092], ["Ga", 0.8333, 0.6667, 0.1092], ["Ga", 0.8333, 0.1667, 0.1092], ["N", 0.1667, 0.6667, 0.1227], ["N", 0.3333, 1.0, 0.1227], ["N", 0.1667, 0.1667, 0.1227], ["N", 0.3333, 0.5, 0.1227], ["N", 0.5, 0.8333, 0.1227], ["N", 0.5, 0.3333, 0.1227], ["N", 0.6667, 0.6667, 0.1227], ["N", 0.8333, 1.0, 0.1227], ["N", 0.6667, 0.1667, 0.1227], ["N", 0.8333, 0.5, 0.1227], ["N", 0.0, 0.8333, 0.1227], ["N", 1.0, 0.3333, 0.1227], ["Ga", 0.1667, 0.6667, 0.1638], ["Ga", 0.3333, 1.0, 0.1638], ["Ga", 0.1667, 0.1667, 0.1638], ["Ga", 0.3333, 0.5, 0.1638], ["Ga", 0.5, 0.8333, 0.1638], ["Ga", 0.5, 0.3333, 0.1638], ["Ga", 0.6667, 0.6667, 0.1638], ["Ga", 0.8333, 1.0, 0.1638], ["Ga", 0.6667, 0.1667, 0.1638], ["Ga", 0.8333, 0.5, 0.1638], ["Ga", 0.0, 0.8333, 0.1638], ["Ga", 1.0, 0.3333, 0.1638], ["N", 0.0, 0.5, 0.1773], ["N", 0.1667, 0.8333, 0.1773], ["N", 0.0, 0.0, 0.1773], ["N", 0.1667, 0.3333, 0.1773], ["N", 0.3333, 0.6667, 0.1773], ["N", 0.3333, 0.1667, 0.1773], ["N", 0.5, 0.5, 0.1773], ["N", 0.6667, 0.8333, 0.1773], ["N", 0.5, 0.0, 0.1773], ["N", 0.6667, 0.3333, 0.1773], ["N", 0.8333, 0.6667, 0.1773], ["N", 0.8333, 0.1667, 0.1773], ["Ga", 0.0, 0.5, 0.2184], ["Ga", 0.1667, 0.8333, 0.2184], ["Ga", 0.0, 0.0, 0.2184], ["Ga", 0.1667, 0.3333, 0.2184], ["Ga", 0.3333, 0.6667, 0.2184], ["Ga", 0.3333, 0.1667, 0.2184], ["Ga", 0.5, 0.5, 0.2184], ["Ga", 0.6667, 0.8333, 0.2184], ["Ga", 0.5, 0.0, 0.2184], ["Ga", 0.6667, 0.3333, 0.2184], ["Ga", 0.8333, 0.6667, 0.2184], ["Ga", 0.8333, 0.1667, 0.2184], ["N", 0.1667, 0.6667, 0.2319], ["N", 0.3333, 1.0, 0.2319], ["N", 0.1667, 0.1667, 0.2319], ["N", 0.3333, 0.5, 0.2319], ["N", 0.5, 0.8333, 0.2319], ["N", 0.5, 0.3333, 0.2319], ["N", 0.6667, 0.6667, 0.2319], ["N", 0.8333, 1.0, 0.2319], ["N", 0.6667, 0.1667, 0.2319], ["N", 0.8333, 0.5, 0.2319], ["N", 0.0, 0.8333, 0.2319], ["N", 1.0, 0.3333, 0.2319], ["H", 0.3333, 1.0, 0.2533], ["H", 0.1667, 0.1667, 0.2533], ["H", 0.3333, 0.5, 0.2533], ["H", 0.5, 0.8333, 0.2533], ["H", 0.6667, 0.6667, 0.2533], ["H", 0.6667, 0.1667, 0.2533], ["H", 0.8333, 0.5, 0.2533], ["H", 0.0, 0.8333, 0.2533], ["H", 1.0, 0.3333, 0.2533], ["O", 0.9253, 0.9603, 0.865], ["O", 0.3082, 0.2992, 0.9307], ["O", 0.9454, 0.0692, 0.7621], ["O", 0.4149, 0.9405, 0.8483], ["O", 0.6317, 0.2293, 0.7115], ["O", 0.0129, 0.0247, 0.6302], ["O", 0.146, 0.3721, 0.9063], ["Be", 0.0537, 0.1812, 0.6403], ["Si", 0.679, 0.5816, 0.8352], ["O", 0.7327, 0.0724, 0.7338], ["Si", 0.6034, 0.4078, 0.892], ["O", 0.8363, 0.2242, 0.777], ["Be", 0.3971, 0.0755, 0.9552], ["O", 0.178, 0.7845, 0.7647], ["O", 0.5173, 0.4645, 0.707], ["O", 0.9992, 0.1983, 0.6748], ["Be", 0.426, 0.1674, 0.7677], ["O", 0.5611, 0.5619, 0.7604], ["O", 0.473, 0.3065, 0.7787], ["Si", 0.2473, 0.8812, 0.8426], ["Si", 0.4753, 0.4464, 0.7848], ["Be", 0.9556, 0.8694, 0.6398], ["Si", 0.3298, 0.4832, 0.6381], ["Si", 0.168, 0.6623, 0.7457], ["O", 0.9013, 0.186, 0.6283], ["O", 0.7372, 0.8213, 0.7678], ["O", 0.0858, 0.4539, 0.859], ["Si", 0.0832, 0.322, 0.7014], ["O", 0.2597, 0.5891, 0.8177], ["O", 0.0351, 0.6041, 0.7246], ["O", 0.7061, 0.4471, 0.6766], ["O", 0.3514, 0.2637, 0.6722], ["O", 0.2166, 0.8104, 0.6228], ["O", 0.4745, 0.812, 0.677], ["Si", 0.8549, 0.5053, 0.7996], ["Si", 0.14, 0.9328, 0.9402], ["Be", 0.9076, 0.8882, 0.933], ["Si", 0.8906, 0.9276, 0.7805], ["Si", 0.6907, 0.2013, 0.7899], ["O", 0.652, 0.4858, 0.8624], ["O", 0.5548, 0.8445, 0.9325], ["O", 0.1165, 0.7754, 0.9378], ["O", 0.2264, 0.3252, 0.7105], ["Be", 0.1238, 0.5998, 0.6968], ["O", 0.8639, 0.956, 0.8127], ["Si", 0.449, 0.8047, 0.7109], ["Si", 0.6034, 0.1007, 0.7315], ["O", 0.175, 0.1482, 0.8858], ["Si", 0.88, 0.1603, 0.7508], ["O", 0.7654, 0.7699, 0.9358], ["O", 0.6027, 0.507, 0.9168], ["O", 0.4718, 0.4934, 0.6253], ["O", 0.1581, 0.713, 0.6739], ["Si", 0.2498, 0.4077, 0.9325], ["Si", 0.3059, 0.5707, 0.7869], ["Be", 0.1659, 0.8637, 0.6761], ["O", 0.2826, 0.0511, 0.7627], ["O", 0.8655, 0.6075, 0.9233], ["O", 0.9801, 0.5199, 0.9612], ["O", 0.89, 0.2756, 0.8925], ["Si", 0.3077, 0.1988, 0.9065], ["O", 0.0169, 0.9625, 0.9573], ["O", 0.1648, 0.716, 0.8483], ["O", 0.2838, 0.7011, 0.7193], ["Si", 0.1234, 0.5673, 0.8346], ["O", 0.2239, 0.9214, 0.8114], ["Si", 0.5787, 0.7148, 0.7583], ["O", 0.802, 0.2776, 0.6694], ["O", 0.2388, 0.9721, 0.9694], ["O", 0.1676, 0.9359, 0.8635], ["Si", 0.5798, 0.8967, 0.6513], ["O", 0.8219, 0.7494, 0.6246], ["Si", 0.681, 0.5593, 0.6953], ["O", 0.4919, 0.0058, 0.9609], ["O", 0.3211, 0.4333, 0.7854], ["Si", 0.1732, 0.9158, 0.7791], ["Si", 0.667, 0.2883, 0.6794], ["Si", 0.0059, 0.6095, 0.9333], ["O", 0.7253, 0.0096, 0.6671], ["O", 0.2916, 0.0602, 0.9242], ["O", 0.2847, 0.0047, 0.6786], ["O", 0.5422, 0.6756, 0.9727], ["O", 0.7535, 0.0633, 0.963], ["O", 0.4562, 0.7102, 0.7788], ["Si", 0.792, 0.9, 0.8432], ["Si", 0.8465, 0.1666, 0.6607], ["O", 0.381, 0.5647, 0.9276], ["Si", 0.5845, 0.023, 0.8434], ["O", 0.9842, 0.2733, 0.7287], ["O", 0.0538, 0.5484, 0.9074], ["O", 0.4741, 0.9554, 0.7216], ["O", 0.5737, 0.1494, 0.7629], ["Si", 0.3687, 0.3893, 0.6917], ["O", 0.0337, 0.8102, 0.6554], ["O", 0.5372, 0.1911, 0.6593], ["O", 0.4754, 0.2198, 0.9703], ["O", 0.6755, 0.946, 0.8499], ["O", 0.098, 0.4583, 0.6881], ["O", 0.9859, 0.5599, 0.6275], ["O", 0.7939, 0.615, 0.7196], ["O", 0.6225, 0.7985, 0.6315], ["O", 0.7107, 0.5533, 0.9692], ["Si", 0.0429, 0.4148, 0.8915], ["O", 0.8158, 0.6043, 0.8183], ["O", 0.5465, 0.7567, 0.7273], ["O", 0.544, 0.512, 0.8152], ["O", 0.6133, 0.07, 0.8106], ["O", 0.9936, 0.5156, 0.8135], ["O", 0.3205, 0.1222, 0.627], ["O", 0.4487, 0.2716, 0.8887], ["O", 0.8734, 0.5419, 0.7674], ["Be", 0.8893, 0.5855, 0.7371], ["O", 0.2989, 0.6009, 0.6257], ["Si", 0.733, 0.6112, 0.9368], ["Si", 0.3696, 0.1388, 0.6592], ["Be", 0.6918, 0.7116, 0.6444], ["Si", 0.0915, 0.7037, 0.6429], ["O", 0.7248, 0.3443, 0.8046], ["O", 0.6471, 0.0967, 0.915], ["Si", 0.0693, 0.9851, 0.8788], ["Si", 0.6185, 0.005, 0.9428], ["O", 0.6877, 0.6756, 0.6742], ["O", 0.3249, 0.7055, 0.9641], ["O", 0.7094, 0.7332, 0.8455], ["O", 0.0267, 0.9137, 0.9106], ["O", 0.1731, 0.3798, 0.9621], ["O", 0.3533, 0.4992, 0.6713], ["O", 0.0114, 0.8853, 0.7785], ["O", 0.536, 0.977, 0.6291], ["Si", 0.4492, 0.6986, 0.9481], ["O", 0.1868, 0.5519, 0.7644], ["Si", 0.7253, 0.2203, 0.8926], ["O", 0.6532, 0.1622, 0.8624], ["O", 0.7046, 0.3488, 0.9012], ["O", 0.1883, 0.3265, 0.6284]]}, "definitions": "The barrier for holes is the channel's valence edge less the insulator's, and that for electrons is the insulator's conduction edge less the channel's. By our own rule, the glass's valence edge passes over one filled level for every 20 anions, which in oxides usually puts it 0.2 to 0.7 eV under the highest, and with nitrogen can put it further. Its conduction edge passes over up to as many empty levels that are spread over fewer than ten atoms.", "run_times": ["r²SCAN and HSE06 on the channel's crystal (4 atoms): 11 s on 16 vCPUs (Intel Xeon).", "melt, quench and vibrations of the glass with PET-MAD, 6 runs (126 atoms): 2,245 to 2,468 s each on 4 vCPUs (AMD EPYC).", "r²SCAN relaxation of the glass in the DFT code, 6 runs (126 atoms): 110 to 371 s each on 16 vCPUs (AMD EPYC).", "levels of the glass in the DFT code, once with HSE06 and twice with dielectric-dependent PBE0, 6 runs (126 atoms): 200 to 376 s each on 16 vCPUs (AMD EPYC, Intel Xeon).", "melt and quench of the insulator on the channel with PET-MAD, 10 runs (303 atoms): 784 to 2,208 s each on 16 vCPUs (AMD EPYC, Intel Xeon).", "r²SCAN relaxation of the stack in the DFT code, 10 runs (393 atoms): 309 to 665 s each on 16 vCPUs (AMD EPYC, Intel Xeon)."]}